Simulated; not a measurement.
{"formula": "La5Ir2Ag", "space_group": "I4/mcm", "property": "magnetic moments under pressure", "method": {"name": "r²SCAN, from cells of slightly less and more volume with the shape and atoms relaxed, at 0 K", "program": "dft", "known_error": "In our tests of r²SCAN on three strongly magnetic metals, the net moment's fall with pressure was within 12% of the measured one in two of them, but three times too small in YFe₂, and in 29 crystals whose d ln m/d ln V was 1 or more, another meta-GGA found no magnetic order in half, and typically differed by a factor of two in the rest."}, "notes": ["The values leave out spin–orbit coupling."], "caution": "Some of these results are doubtful; see the notes after them.", "values": {"log_moment_slope_with_log_volume": -3.01, "hydrostatic_bulk_modulus_GPa": 43.3}, "structure": {"cell": {"a": 8.052, "c": 14.28}, "sites": [["La", "4c", 0, 0, 0], ["La", "16l", 0.1607, 0.6607, 0.1312], ["Ir", "8h", 0.3607, 0.8607, 0], ["Ag", "4a", 0, 0, 0.25]], "relaxed_in": "r²SCAN", "starting_structure": "a calculated one from the Alexandria database"}, "ground_state": {"method": "r²SCAN", "program": "dft", "energy_above_hull_meV_per_atom": 14, "magnetic_order": "ferromagnetic"}, "notes_on_the_results": {"notes": ["With 2% less and more volume (steps of 0.02 in ln V), and the shape and atoms relaxed, in the same magnetic order, the pressure changes by +0.90 and −0.83 GPa, which is a bulk modulus of 43.3 GPa. Each 1% of volume changes a by 0.22% and c by 0.56%.", "The integral of the spin density's size, which is 0.12 μB per atom, changes by +6.22% when squeezed and by −5.83% when stretched, so d ln m/d ln V is −3.01. The net moment changes by +0.069 and −0.066 μB per formula unit.", "Its elastic constants didn't settle whether the structure is mechanically stable, and these results are for it with its symmetry kept.", "The remaining notes are on the crystal's structure and ground state.", "DFT often gives a metal weak moments that the real one lacks, so this one's may not be real."]}, "run_times": {"this_property": ["r²SCAN relaxation in a fixed cell, 5 runs (16 atoms, 200 k-points, spin-polarised): from 48 s (2 steps) to 3.2 min (4 steps) on 16 vCPUs, summing to 9.4 min."]}}